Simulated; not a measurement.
{"formula": "SrCa3N2Br2", "space_group": "Pm", "property": "spin–orbit splittings at the band edges", "method": {"name": "r²SCAN with spin–orbit coupling", "program": "dft", "known_error": "In our tests on 11 semiconductors with no atom heavier than tellurium, r²SCAN's split-off energies were typically 5% under the measured ones (in Carrier and Wei, arXiv:cond-mat/0403409), while its gaps are usually too narrow, and its spin splittings have had only one test against measurement (Sakano et al., arXiv:1205.3005)."}, "notes": ["The bands, and so the gap, were made self-consistent with spin–orbit coupling, with no atom moved.", "Coordinates of k are in the reciprocal axes of the conventional cell.", "The remaining notes are on the crystal's structure and ground state.", "The gap in r²SCAN is typically 20 to 30% too narrow, by our tests."], "values": {"r²SCAN_gap_without_the_coupling_eV": 2.58, "r²SCAN_gap_with_the_coupling_eV": 2.58, "valence_top_at": "zone-boundary point k = (0.5, 0.5, −0.5)", "conduction_bottom_at": "zone-boundary point k = (0.5, 0.5, −0.5)", "valence_spin_splitting_meV": 0, "valence_spin_splitting_coefficient_α_eV_Å": "under 0.05", "conduction_spin_splitting_meV": 0, "conduction_spin_splitting_coefficient_α_eV_Å": "under 0.05"}, "structure": {"cell": {"a": 6.513, "b": 3.759, "c": 7.338, "beta": 107.29}, "sites": [["Sr", "1a", 0, 0, 0], ["Ca", "1a", 0.4543, 0, 0.3661], ["Ca", "1b", 0.5046, 0.5, 0.0223], ["Ca", "1b", 0.9551, 0.5, 0.3656], ["N", "1a", 0.725, 0, 0.1929], ["N", "1b", 0.2367, 0.5, 0.1951], ["Br", "1a", 0.2345, 0, 0.6838], ["Br", "1b", 0.7195, 0.5, 0.6756]], "relaxed_in": "r²SCAN", "starting_structure": "a calculated one from the Materials Project"}, "ground_state": {"method": "r²SCAN", "program": "dft", "energy_above_hull_meV_per_atom": 13, "magnetic_order": "none"}, "notes_on_the_results": {"notes": ["Without the coupling, neither edge is a threefold level that lies clear of the other bands, so no split-off energy is given.", "Spins at the valence edge: the band's two branches lie within 1 meV of each other. Near the zone-boundary point k = (0.5, 0.5, −0.5) they have no splitting that is linear in k, or one with a coefficient under 0.05 eV Å. The fit gives about 0.026, which is too small to be resolved here.", "Spins at the conduction edge: the band's two branches lie within 1 meV of each other. Near the zone-boundary point k = (0.5, 0.5, −0.5) they have no splitting that is linear in k, or one with a coefficient under 0.05 eV Å. The fit gives about 0.006, which is too small to be resolved here."]}, "run_times": {"this_property": ["r²SCAN+SOC single point with band energies (8 atoms, 48 k-points, with a search for the band edges over many further k-points): 76 s on 16 vCPUs (AMD EPYC)."]}}